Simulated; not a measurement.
{"formula": "Rb3AgNp2O9", "space_group": "P-3m1", "property": "Bader charges", "method": {"name": "r²SCAN, with Bader's analysis of the density", "program": "our DFT code", "known_error": "In our tests on over 100 crystals, our DFT code's and VASP's mean charges of an element differed by 0.01 e in the median, and by about 0.3 e at most, in perchlorates, where our DFT code's match a calculation with all the electrons."}, "notes": ["Sites are numbered by element in the order of the structure's list, and are given only where an element's atoms differ by 0.05 e or more.", "A Bader charge is not an oxidation state: in a salt it's usually smaller, and in an alloy it also counts how the atoms share the space.", "Our own script averages the atoms' charges, and gives any maximum of the density on a bond between two like atoms of a non-metal or metalloid to those atoms.", "The values leave out spin–orbit coupling.", "The remaining notes are on the crystal's structure and ground state.", "The ground state's two gaps alone don't show whether spin–orbit coupling has inverted the bands.", "Where empty 5f levels set the gap, that in r²SCAN can be far narrower than a hybrid functional's, and we haven't tested it against measurement.", "With spin–orbit coupling a gap in r²SCAN is usually too narrow, unless the bands are inverted, so it needn't be nearer the real one than the gap without."], "structure": {"cell": {"a": 6.1, "c": 7.552}, "sites": [["Rb", "1a", 0, 0, 0], ["Rb", "2d", "1/3", "2/3", 0.3511], ["Ag", "1b", 0, 0, 0.5], ["Np", "2d", "1/3", "2/3", 0.84], ["O", "3e", 0.5, 0, 0], ["O", "6i", 0.183, 0.817, 0.6941]], "relaxed_in": "r²SCAN", "starting_structure": "a calculated one from the Alexandria database"}, "values": {"mean_charges_e": {"Rb": 0.87, "Ag": 0.81, "Np": 2.87, "O": -1.02}, "charges_of_unlike_sites_e": {"O1": -1.08, "O2": -0.98}, "mean_basin_volumes_Å3": {"Rb": 22.9, "Ag": 17.7, "Np": 13.4, "O": 14.5}}, "ground_state": {"method": "r²SCAN", "program": "our DFT code", "energy_above_hull_meV_per_atom": 77, "magnetic_order": "none"}, "run_times": {"this_property": ["Our DFT code, r²SCAN single point with Bader charges (15 atoms, 144 k-points): 40 s on 4 vCPUs (Intel Xeon)."]}}